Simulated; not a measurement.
{"formula": "YPd8Au2", "space_group": "C2/m", "property": "optical response and colour of a metal", "method": {"name": "r²SCAN", "program": "dft", "known_error": "In our tests on 21 metals, its reflectance near 633 nm missed the measured one by 4 percentage points in the median, but by 19 to 28 in copper, TiN and AuAl₂, and in an earlier test by 38 in VN."}, "notes": ["The spectrum is that of independent particles, without local fields or spin–orbit coupling. The free electrons' damping isn't calculated, but taken as 0.1 eV. The transitions between bands are smeared by 0.1 eV, and their lifetimes, which would smooth peaks and dips, are left out.", "A reflectance is a flat surface's at normal incidence, and the colour is that of its mirror reflection in daylight. They and ε are means over polarisations. The film is free-standing and has that mean ε, and the sunlight is AM1.5G. The sphere is far smaller than the wavelength, and a value for a range is a mean over photon energy.", "The lowest plasmon is taken as the first energy at which ε₁ rises through zero with an ε₂ under 2, or under 5 if that zero is sharp."], "values": {"unscreened_plasma_energy_of_free_electrons_eV": 3.83, "least_unscreened_plasma_energy_over_polarisations_eV": 3.41, "polarisation_of_plasmon_and_onset": "in the direction in which the crystal conducts best", "lowest_plasmon_eV": null, "interband_onset_eV": null, "reflectance_percent": {"450 nm": 56, "550 nm": 59, "633 nm": 61, "650 nm": 62}, "permittivity_at_633_nm": {"ε1": -6.3, "ε2": 22}, "interband_ε2": {"0.5 eV": 67, "0.75 eV": 53, "1 eV": 43, "1.25 eV": 34, "1.5 eV": 29, "2 eV": 21, "3 eV": 11, "5 eV": 5.9}, "plasmonic_quality_−ε1/ε2_at_633_nm": 0.28, "colour_CIELAB": {"L*": 82, "a*": 0, "b*": 3, "C*": 3}, "sunlight_absorbed_by_an_opaque_piece_percent": 37, "daylight_through_a_10_nm_film_percent": 22, "width_of_hyperbolic_range_eV": 0.0, "absorption_of_a_small_sphere_in_water_um2_per_um3": {"400 to 700 nm": 17, "700 to 1350 nm": 4.5}, "mean_interband_ε2_from_800_to_2500_nm": 43}, "structure": {"cell": {"a": 14.381, "b": 4.056, "c": 6.349, "beta": 105.64}, "sites": [["Y", "2a", 0, 0, 0], ["Pd", "4i", 0.0907, 0, 0.4603], ["Pd", "4i", 0.1831, 0, 0.9102], ["Pd", "4i", 0.3626, 0, 0.8139], ["Pd", "4i", 0.4536, 0, 0.2767], ["Au", "4i", 0.2729, 0, 0.3597]], "relaxed_in": "r²SCAN", "starting_structure": "a calculated one from the Alexandria database"}, "ground_state": {"method": "r²SCAN", "program": "dft", "energy_above_hull_meV_per_atom": 12, "magnetic_order": "none"}, "notes_on_the_results": {"notes": ["The free electrons' plasma energy is 3.83 eV (4.3 at 50° from a, 3.8 along b and 3.4 at 34° from c). The plasmon is given for light polarised in the direction in which the crystal conducts best. That polarisation's ε₁ first rises through zero at 8.17 eV, but with an ε₂ of 2.3 that is too damped to count as a plasmon. With such a loss a zero counts only if its width is under a fifth of its energy, and this one's width is 3.13 eV. That polarisation has no plasmon up to 24 eV.", "For light polarised in the direction in which the crystal conducts best, the ε₂ of the transitions between bands is already over 1 at 0.3 eV, the lowest energy that is looked at, so no onset is given.", "At 633 nm, depending on the polarisation, the reflectance runs from 60 to 63%, a contrast of 3 points.", "The absorption of a small sphere of it in water has no strong, clear peak between 0.5 and 5 eV, but rises to 85 μm² per μm³ by 5 eV. The sphere's plasmon needs ε₁ near −3.5 and a small ε₂.", "From 0.63 eV to 0.79 eV, ε₁ is negative for one polarisation and positive for another. But to count as hyperbolic it has to be larger in size than ε₂ in both, and no such range is 0.05 eV wide. Within that stretch it comes nearest at 0.70 eV, where ε is −37 + 52i at 34° from a and 2.7 + 66i along b."]}, "run_times": {"this_property": ["r²SCAN single point with independent-particle optics (11 atoms, 405 k-points, 197 bands, k·p interpolation between the k-points): 99 s on 16 vCPUs (AMD EPYC)."]}}